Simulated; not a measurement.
{"formula": "BaAu2In", "space_group": "P6_3/mmc", "property": "Mössbauer parameters", "of": {"nucleus": "197Au"}, "method": {"name": "r²SCAN", "program": "dft", "known_error": "Those of linear gold(I) were 11 to 38% too small, and those of square-planar gold(III) up to 1.9 mm/s off, most of all where the measured one is near zero."}, "notes": ["Spin–orbit coupling is left out, which can move the gradients at and beside Au and In. In our tests it moved some heavy elements' by next to nothing, and Bi's in Bi₂Se₃ by over half.", "The line was fitted to shifts from −1.47 to +2.45 mm/s, so one outside that range may be further off."], "structure": {"cell": {"a": 4.79, "c": 11.191}, "sites": [["Ba", "2c", "1/3", "2/3", 0.25], ["Au", "4f", "1/3", "2/3", 0.5558], ["In", "2a", 0, 0, 0]], "relaxed_in": "r²SCAN", "starting_structure": "a calculated one from the Alexandria database"}, "values": {"sites": {"Au": {"isomer_shift_mm_per_s": null, "quadrupole_splitting_mm_per_s": 2.68, "Vzz_1e21_V_per_m2": 25.2, "asymmetry": 0, "Vzz_axis": "along c"}}}, "ground_state": {"method": "r²SCAN", "program": "dft", "energy_above_hull_meV_per_atom": 80, "magnetic_order": "none"}, "notes_on_the_results": {"notes": ["The parameters are for atoms at rest. Velocities are for the γ ray of 77.3 keV. The splitting has the sign of eQVzz, for the ground level's tabulated quadrupole moment Q of +547 mb (Stone, IAEA, INDC(NDS)-0833, 2021).", "At Au the isomer shift comes out as +4.19 mm/s.", "By Löwdin's projections in the DFT code, Au's d orbitals hold 9.69 electrons, and dxy + dx²−y² − (dxz + dyz)/2 − dz² is −0.04, with z along the axis of Vzz. These counts move charge from anions to cations, so they compare only between sites with like neighbours, and to about 0.03 electron. A positive imbalance makes Vzz more positive, but uneven p orbitals, which aren't counted, often outweigh it.", "The isomer shift is against a source in Pt, from the density at the nucleus by a straight line that is fitted to the measured shifts of 12 sites. It misses those by nearly a fifth of their range, so the shift isn't given as a value.", "The remaining notes are on the crystal's structure and ground state.", "Another structure of this formula, one from Alexandria in space group Pnma, lies 37 meV per atom below the crystal."]}, "run_times": {"this_property": ["r²SCAN single point with electric field gradients (8 atoms, 2,312 k-points): 84 s on 4 vCPUs (Intel Xeon).", "r²SCAN single point with electric field gradients on a coarser k-mesh as a check (8 atoms, 1,014 k-points): 39 s on 4 vCPUs (Intel Xeon).", "r²SCAN single point (8 atoms, 605 k-points): 13 s on 4 vCPUs (AMD EPYC).", "Together these used 9.1 vCPU-minutes."]}}